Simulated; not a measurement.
{"formula": "Cs2CdGe3Se8", "space_group": "P2_12_12_1", "property": "the gap, split-off energies, and Rashba and valley splittings of an insulator", "method": {"name": "a study of the band edges with spin–orbit coupling, starting from the crystal as relaxed in r²SCAN+rVV10", "program": "dft", "settings": {"functional": "r2SCAN"}, "run_in": "r²SCAN with spin–orbit coupling", "as_run": ["The DFT code calculated the crystal again in r²SCAN with spin–orbit coupling, self-consistently and with no atom moved."], "in_general": "The DFT code finds the band edges self-consistently with spin–orbit coupling, on the ground state's structure. A Rashba or other linear coefficient is half the slope at which the spins' branches part, from where time reversal joins them. In r²SCAN, split-off energies lie typically 5% under the measurements in Carrier and Wei (arXiv:cond-mat/0403409). One giant Rashba splitting matches Sakano's photoemission (arXiv:1205.3005). The gaps are too narrow. The DFT code gives the levels and spins. Our own scripts take their differences and slopes, and take the crystal field out of a split-off energy by Hopfield's model."}, "notes": ["The DFT code calculated the crystal again in r²SCAN with spin–orbit coupling, self-consistently and with no atom moved."], "values": {"band_gap_with_spin–orbit_coupling_in_r²SCAN_in_eV": 1.81, "split-off_energy_of_the_valence_edge_in_r²SCAN_in_eV": null, "spin_splitting_at_the_valence_edge_in_r²SCAN_in_meV": 47, "linear_coefficient_of_the_valence_edge's_spin_splitting_in_r²SCAN_in_eV_Å": null, "share_of_Rashba's_pattern_in_the_valence_edge's_spins_in_r²SCAN_in_%": null, "share_of_the_valence_edge's_spins_on_one_axis_in_r²SCAN_in_%": null, "overall_share_of_the_valence_edge's_spins_on_one_axis_in_r²SCAN_in_%": null, "split-off_energy_of_the_conduction_edge_in_r²SCAN_in_eV": null, "spin_splitting_at_the_conduction_edge_in_r²SCAN_in_meV": 0, "linear_coefficient_of_the_conduction_edge's_spin_splitting_in_r²SCAN_in_eV_Å": 0.02, "share_of_Rashba's_pattern_in_the_conduction_edge's_spins_in_r²SCAN_in_%": 0, "share_of_the_conduction_edge's_spins_on_one_axis_in_r²SCAN_in_%": null, "overall_share_of_the_conduction_edge's_spins_on_one_axis_in_r²SCAN_in_%": null, "valley_splitting_of_the_valence_edge_in_r²SCAN_in_meV": 0}, "structure": {"cell": {"a": 7.716, "b": 12.597, "c": 17.847}, "sites": [["Cs", "4a", 0.2307, 0.1874, 0.3472], ["Cs", "4a", 0.2446, 0.1187, 0.9492], ["Cd", "4a", 0.0176, 0.0014, 0.6534], ["Ge", "4a", 0.0178, 0.5272, 0.3452], ["Ge", "4a", 0.2368, 0.5532, 0.675], ["Ge", "4a", 0.2412, 0.5633, 0.0167], ["Se", "4a", 0.0049, 0.9121, 0.2635], ["Se", "4a", 0.0005, 0.401, 0.4477], ["Se", "4a", 0.0065, 0.1279, 0.7717], ["Se", "4a", 0.0138, 0.1275, 0.5341], ["Se", "4a", 0.2177, 0.3687, 0.6408], ["Se", "4a", 0.2246, 0.1361, 0.1509], ["Se", "4a", 0.2317, 0.3785, 0.0496], ["Se", "4a", 0.2409, 0.365, 0.8414]], "relaxed_in": "r²SCAN+rVV10", "starting_structure": "a measured one from the Crystallography Open Database"}, "notes_on_the_results": {"notes": ["Band gap with the coupling: 1.81 eV, indirect, from a point near k = (0, 0.33, 0) to Γ, against 1.86 eV without it. At the valence edge's k-point the direct gap is only 12 meV wider. Here k is in the reciprocal axes of the conventional cell.", "Without the coupling, neither edge is a threefold level that lies clear of the other bands, so no split-off energy is given.", "Spins at the valence edge: the band's two branches lie 47 meV apart. The edge lies 0.083 Å⁻¹ from the zone-boundary point k = (0, 0.5, 0), where time reversal makes them meet, and 32 meV higher than the band there. The mean of the two branches is higher at the edge too, and without the coupling the edge already lies 0.10 Å⁻¹ from that point. So it has been moved by something besides the splitting, and no linear coefficient describes it. Close to that point the band's branches part by 2αk, with α of 0.62 eV Å along [0 1 0] and next to nothing across it, which doesn't count as the edge's.", "Spins at the conduction edge: the band's two branches lie within 1 meV of each other. Near Γ they have no splitting that is linear in k, or one with a coefficient under 0.05 eV Å. The fit gives about 0.024, which is too small for this tool to resolve."]}, "run_times": {"this_calculation": ["r²SCAN single point, 2 runs (56 atoms): 25 s (8 k-points) and 2.4 min (45 k-points) on 16 vCPUs.", "r²SCAN single point with band energies, 2 runs (56 atoms, 8 k-points): 2.1 min (bands at 14 k-points) and 2.9 min (bands at 28 k-points) on 16 vCPUs (Intel Xeon).", "r²SCAN+SOC single point with band energies (56 atoms, 8 k-points, with a search for the band edges over many further k-points): 40 min on 16 vCPUs (Intel Xeon).", "Together these used 13 vCPU-hours."]}}